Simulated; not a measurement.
{"material": "amorphous ZrO₂", "defect": "interstitial Cu", "method": "These results are calculated by density functional theory, in the hybrid HSE06 unless a key names another functional. The film is modelled by 6 periodic cells, with no surface, which were chosen from 12 for a low energy and a wide gap. First the learned potential PET-MAD-S 1.6 quenched them from the melt at about 70 K/ps, with springs to keep hot anions from pairing. r²SCAN then aged each by keeping whichever of over 100 local disturbances lowered it, and r²SCAN+rVV10 relaxed it to zero stress. Plain r²SCAN then relaxed its atoms once more. Each site is a random hollow of a cell. The film only relaxes about the defect, and isn't melted or annealed with it, so an impurity that was there during growth may be bonded otherwise. The search can move the defect by a bond or more, and to another place at each charge. Our plane-wave PAW DFT code relaxed each charge at fixed volume and spin, first in r²SCAN (500 eV) from distorted starts and from the neighbouring charges' structures, and then in HSE06 (450 eV) from the best of those, at Γ. Spin–orbit coupling and zero-point motion are left out. Charged cells have Kumagai and Oba's correction, and vertical levels that of Gake et al., both in our own code, with the film's dielectric constants from perturbation theory in r²SCAN, at Γ in one to three of its cells.", "known_error": "In our tests, mostly on vacancies, H and main-group guests in oxides and nitrides, a site's thermodynamic level in HSE06 moved by 0.05 eV in VASP at the same structures (root mean square), by 0.2 in a cell four times as large, and by 0.2 with 60% more starts, which moved a mean of six sites by 0.1. Most hardly moved, and a few by 1 eV or more. Those starts moved HSE06's vertical levels by 0.4 eV, and formation energies in both HSE06 and r²SCAN by 0.2, apart from two sites in Si₃N₄. Where we compared them, HSE06's gaps of such cells lay from about 1.5 eV under measured ones (SiO₂ and AlN) to about 1 over (Nb₂O₅), so whether a level near an edge is in a real film's gap isn't settled.", "check_against_measurements": "In HSE06, eleven vertical levels in amorphous oxides were 0.9 eV from measured absorption, photoemission and detrapping energies (root mean square), which misses our bar of 0.6, though an absorption also has the attraction that these leave out. The error in a change was 1.2 eV, against 2.1 for predicting none. HSE06's thermodynamic levels in two silicate glasses failed against redox potentials in melts: under 80% of pairs were in order, and changes were worse than predicting none. A melt compensates each charge and these cells don't, and the errors follow the defect's charge, by about 1 eV for each unit.", "definitions": "A level is the Fermi level at which two relaxed charges are equal in energy, whatever barrier lies between them. A vertical level keeps the atoms of its first charge, and has no attraction between electron and hole. Each method's edges are its own highest filled and lowest empty levels of the same cell with nothing added. They can be tail states, and they and the film's own traps can lie on the miscoordinated atoms that a fast quench leaves. U is the level at which a charge gains an electron less that at which it loses one. It is given only at sites where every carrier is on or beside the defect, and the spin on the Cu changes in both steps with no bond between anions made or broken, so its mean needn't be the difference of the mean levels. A carrier counts as spread if under about half of it lies in a sphere of 15 atoms' volume. So small a cell can't hold a shallow, hydrogen-like state. A state with no unpaired electron is spin-restricted. Each method has its own state of each charge, which is the lowest that it found, except that one with a spread carrier has to be 0.7 eV lower to count, and one with a carrier trapped elsewhere 0.5 eV. Charges that weren't tried can be lower, as the film itself can trap further carriers. A bond is any contact within 0.45 Å of the covalent radii's sum that no third atom bridges at over 80°. Formation energies have the Fermi level at the method's own valence edge, and exchange atoms with fcc Cu. They leave out what the glass itself gained, where undoing the defect shows a gain. If the Cu held all the change, its formal valence would be the charge. An atom's spin or share is that in its Voronoi cell.", "charges_tried": ["+3", "+2", "+1", "0", "−1"], "site": "1 of 6", "place_angstrom": [4.09, 0.88, 3.42], "the_host_cells_atoms_by_number_of_bonds_in_r2scan": {"O": {"2": 1, "3": 48, "4": 23}, "Zr": {"5": 1, "6": 12, "7": 23}}, "structure_before_relaxing_made_from_the_r2scan_host": {"lattice_angstrom": [[10.781, -0.243, 0.271], [-0.239, 11.402, 0.036], [0.272, 0.034, 10.858]], "positions_angstrom": {"O1": [11.08, 0.84, 10.55], "O2": [0.97, 1.37, 7.25], "O3": [10.12, 6.13, 8.56], "O4": [5.57, 4.63, 1.1], "O5": [1.54, 9.35, 1.35], "O6": [9.0, 8.12, 9.72], "O7": [5.75, 11.24, 7.45], "O8": [2.54, 5.81, 5.42], "O9": [9.94, 6.13, 0.72], "O10": [10.01, 3.56, 1.99], "O11": [0.52, 10.02, 9.43], "O12": [8.1, 4.27, 5.64], "O13": [11.04, 8.69, 3.85], "O14": [5.45, 4.95, 3.89], "O15": [10.36, 9.97, 7.36], "O16": [4.99, 7.62, 0.93], "O17": [-0.52, 7.84, 6.15], "O18": [5.62, 1.86, 1.36], "O19": [8.41, 4.07, 10.84], "O20": [6.07, 11.73, 3.92], "O21": [2.15, 5.17, 8.2], "O22": [10.06, 2.67, 4.63], "O23": [7.68, 6.67, 6.72], "O24": [0.89, 3.88, 10.21], "O25": [4.41, 1.62, 6.08], "O26": [2.54, 5.73, 0.32], "O27": [3.29, 10.88, 4.7], "O28": [9.12, -0.2, 4.6], "O29": [1.23, 0.35, 2.14], "O30": [2.76, -0.11, 10.47], "O31": [3.28, 3.02, 0.6], "O32": [5.83, 7.79, 3.59], "O33": [5.27, 1.02, 9.83], "O34": [-0.43, 5.56, 4.37], "O35": [0.93, 6.89, 2.11], "O36": [8.14, 5.87, 2.97], "O37": [4.39, 6.22, 8.71], "O38": [1.71, 8.08, 8.19], "O39": [9.53, 9.22, 1.45], "O40": [6.79, 6.54, 9.44], "O41": [3.18, 8.34, 5.77], "O42": [7.19, 1.91, 5.92], "O43": [7.02, 2.24, 8.62], "O44": [8.09, 4.61, 8.17], "O45": [1.83, 4.36, 2.76], "O46": [7.95, 9.43, 6.35], "O47": [5.34, 3.95, 9.29], "O48": [3.11, 2.7, 8.68], "O49": [8.62, 0.52, 7.54], "O50": [9.14, 12.41, 2.06], "O51": [3.34, 8.42, 10.37], "O52": [5.46, 3.86, 6.73], "O53": [7.6, 7.27, 0.99], "O54": [1.35, 13.51, 4.16], "O55": [4.26, 8.84, 8.1], "O56": [7.71, 1.47, 0.09], "O57": [8.6, 8.17, 4.15], "O58": [2.2, 3.26, 6.22], "O59": [4.01, -0.4, 2.04], "O60": [6.9, -1.09, 1.78], "O61": [2.76, 11.06, 7.49], "O62": [4.19, 2.66, 3.62], "O63": [8.66, 10.75, 9.94], "O64": [9.89, 2.33, 8.91], "O65": [3.8, 6.16, 2.57], "O66": [6.35, 9.64, 9.93], "O67": [5.17, 6.74, 6.21], "O68": [7.3, 2.79, 3.3], "O69": [0.91, -0.24, 4.74], "O70": [3.38, 8.62, 3.16], "O71": [10.54, 3.9, 6.92], "O72": [5.75, 9.67, 5.21], "Zr73": [6.19, 6.28, 2.16], "Zr74": [4.95, 2.17, 7.93], "Zr75": [7.76, 9.18, 0.33], "Zr76": [7.16, 0.15, 9.12], "Zr77": [3.02, 6.83, 7.28], "Zr78": [8.75, 6.02, 10.06], "Zr79": [9.77, 7.43, 2.54], "Zr80": [0.27, 10.77, 0.55], "Zr81": [10.62, 0.96, 3.77], "Zr82": [2.57, 9.82, 9.11], "Zr83": [2.13, -1.22, 3.24], "Zr84": [5.73, 3.05, 4.8], "Zr85": [5.13, 9.99, 3.16], "Zr86": [10.4, 0.12, 8.64], "Zr87": [6.22, 5.5, 7.68], "Zr88": [3.86, 4.08, 2.33], "Zr89": [1.07, 3.33, 8.03], "Zr90": [9.64, 2.4, 0.26], "Zr91": [5.27, 7.92, 9.79], "Zr92": [7.38, -0.11, 5.74], "Zr93": [3.96, 6.89, 4.46], "Zr94": [7.01, 7.96, 5.35], "Zr95": [8.51, 2.8, 7.26], "Zr96": [2.76, 7.63, 1.37], "Zr97": [10.51, 8.19, 8.39], "Zr98": [3.4, 4.5, 9.7], "Zr99": [1.14, 4.1, 4.72], "Zr100": [0.68, 5.1, 1.08], "Zr101": [4.07, 1.07, 11.47], "Zr102": [4.12, 10.05, 6.43], "Zr103": [8.82, 4.11, 3.72], "Zr104": [6.63, 3.13, 10.69], "Zr105": [2.4, 1.22, 5.74], "Zr106": [7.3, 1.0, 2.21], "Zr107": [9.49, 5.68, 6.56], "Zr108": [9.9, 9.42, 5.4], "Cu109": [4.09, 0.88, 3.42]}}, "gap_in_hse06_ev": 5.28, "gap_in_r2scan_ev": 4.11, "levels": [{"charges": "+3/+2", "above_valence_edge_in_hse06_ev": 0.7, "below_conduction_edge_in_hse06_ev": 4.58, "above_valence_edge_in_r2scan_ev": 0.42}, {"charges": "+2/+1", "above_valence_edge_in_hse06_ev": 2.23, "below_conduction_edge_in_hse06_ev": 3.05, "above_valence_edge_in_r2scan_ev": 1.4}, {"charges": "+1/0", "above_valence_edge_in_hse06_ev": 4.64, "below_conduction_edge_in_hse06_ev": 0.64, "above_valence_edge_in_r2scan_ev": 3.81}, {"charges": "0/−1", "above_valence_edge_in_hse06_ev": 4.31, "below_conduction_edge_in_hse06_ev": 0.97, "above_valence_edge_in_r2scan_ev": 3.41}, {"charges": "+1/−1", "above_valence_edge_in_hse06_ev": 4.47, "below_conduction_edge_in_hse06_ev": 0.81, "above_valence_edge_in_r2scan_ev": 3.61}], "vertical_levels": [{"from_charge": "+3", "to_charge": "+2", "above_valence_edge_in_hse06_ev": 2.07, "below_conduction_edge_in_hse06_ev": 3.21}, {"from_charge": "+2", "to_charge": "+1", "above_valence_edge_in_hse06_ev": 3.52, "below_conduction_edge_in_hse06_ev": 1.76}, {"from_charge": "+1", "to_charge": "+2", "above_valence_edge_in_hse06_ev": 0.8, "below_conduction_edge_in_hse06_ev": 4.48}, {"from_charge": "0", "to_charge": "+1", "above_valence_edge_in_hse06_ev": 3.39, "below_conduction_edge_in_hse06_ev": 1.89}, {"from_charge": "−1", "to_charge": "0", "above_valence_edge_in_hse06_ev": 2.81, "below_conduction_edge_in_hse06_ev": 2.47}], "u_by_charge_in_hse06_ev": {"+2": 1.53, "+1": 2.41, "0": -0.33}, "states_in_hse06": [{"charge": "+3", "unpaired_electrons": 0, "carriers": "on or beside the defect", "lowest_of_the_charges_tried_at_fermi_levels": "below 0.70 eV", "formation_energy_in_r2scan_ev": -3.07, "correction_included_in_hse06_ev": 1.23, "bonds_of_the_added_Cu": "O at 1.78, O at 1.82, O at 1.88, O at 1.91, O at 2.40 Å", "other_minima": [{"uncorrected_energy_over_this_in_hse06_ev": 0.27, "unpaired_electrons": 2}], "unpaired_electrons_tried_in_either_method": [0, 2], "starts": {"HSE06": 2, "r²SCAN": 18}, "largest_force_ev_per_angstrom": 0.011, "relaxed_positions_of_atoms_that_moved_over_0.15_angstrom": {"O2": [0.93, 1.36, 7.46], "O7": [5.86, 11.05, 7.47], "O9": [10.04, 6.2, 0.64], "O12": [8.2, 4.17, 5.53], "O14": [5.9, 5.35, 4.07], "O20": [5.79, 11.91, 3.86], "O22": [10.56, 2.65, 4.45], "O25": [4.24, 1.19, 6.37], "O26": [2.65, 5.61, 0.41], "O27": [3.46, 10.87, 4.54], "O33": [5.19, 0.94, 9.7], "O34": [-0.3, 5.54, 4.49], "O36": [8.43, 5.82, 2.9], "O54": [2.3, 13.07, 4.03], "O58": [2.02, 3.11, 6.13], "O61": [2.5, 10.75, 7.34], "O62": [4.62, 2.95, 3.7], "O65": [3.88, 6.06, 2.66], "O68": [7.53, 2.85, 3.27], "Zr84": [6.25, 3.53, 4.83], "Zr88": [3.83, 4.03, 2.15], "Zr99": [1.33, 4.32, 4.7], "Zr101": [4.05, 1.02, 11.33], "Zr103": [9.12, 4.11, 3.64], "Zr105": [2.25, 1.04, 5.96], "Cu109": [4.25, 1.18, 3.96]}}, {"charge": "+2", "unpaired_electrons": 1, "carriers": "on or beside the defect", "lowest_of_the_charges_tried_at_fermi_levels": "above 0.70 eV and below 2.23 eV", "formation_energy_in_r2scan_ev": -2.65, "correction_included_in_hse06_ev": 0.72, "bonds_of_the_added_Cu": "O at 1.88, O at 1.90, O at 2.09, O at 2.21, O at 2.26 Å", "atoms_with_most_spin": [{"atom": "Cu109", "spin": 0.73}], "unpaired_electrons_tried_in_either_method": [1], "starts": {"HSE06": 2, "r²SCAN": 14}, "largest_force_ev_per_angstrom": 0.013, "relaxed_positions_of_atoms_that_moved_over_0.15_angstrom": {"O2": [0.91, 1.36, 7.44], "O14": [5.82, 5.34, 4.06], "O22": [10.23, 2.7, 4.54], "O25": [4.25, 1.55, 6.04], "O26": [2.65, 5.6, 0.4], "O36": [8.33, 5.89, 2.9], "O54": [1.52, 13.4, 4.19], "O58": [2.05, 3.21, 6.27], "O59": [4.04, -0.18, 2.18], "O62": [4.49, 2.97, 3.63], "O71": [10.4, 3.84, 6.97], "Zr84": [6.11, 3.49, 4.81], "Zr88": [3.79, 4.11, 2.14], "Zr103": [9.0, 4.15, 3.65], "Zr105": [2.22, 1.14, 5.95], "Cu109": [4.23, 1.15, 4.0]}}, {"charge": "+1", "unpaired_electrons": 0, "carriers": "on or beside the defect", "lowest_of_the_charges_tried_at_fermi_levels": "above 2.23 eV and below 4.47 eV", "formation_energy_in_r2scan_ev": -1.26, "correction_included_in_hse06_ev": 0.27, "bonds_of_the_added_Cu": "O at 1.91, O at 2.04, O at 2.18 Å", "unpaired_electrons_tried_in_either_method": [0, 2], "starts": {"HSE06": 1, "r²SCAN": 12}, "largest_force_ev_per_angstrom": 0.015, "relaxed_positions_of_atoms_that_moved_over_0.15_angstrom": {"O7": [5.83, 11.11, 7.44], "O14": [5.89, 5.35, 4.09], "O22": [10.2, 2.69, 4.54], "O25": [4.25, 1.3, 6.33], "O26": [2.64, 5.59, 0.43], "O36": [8.35, 5.88, 2.89], "O61": [2.52, 10.82, 7.42], "O62": [4.38, 3.08, 3.76], "Zr84": [6.09, 3.47, 4.81], "Zr88": [3.75, 4.09, 2.16], "Zr103": [8.98, 4.14, 3.66], "Zr105": [2.29, 1.12, 5.88], "Cu109": [4.05, 1.24, 3.43]}}, {"charge": "0", "unpaired_electrons": 1, "carriers": "on or beside the defect", "formation_energy_in_r2scan_ev": 2.55, "bonds_of_the_added_Cu": "O at 2.01, O at 2.16, O at 2.26, O at 2.33, Zr at 2.78 Å", "atoms_with_most_spin": [{"atom": "Zr101", "spin": 0.27, "from_the_added_atom_angstrom": 2.8, "bonds": "O at 2.04, O at 2.05, O at 2.08, O at 2.09, O at 2.19, Cu at 2.78 Å"}, {"atom": "Cu109", "spin": 0.25}, {"atom": "Zr88", "spin": 0.12, "from_the_added_atom_angstrom": 2.9, "bonds": "O at 2.02, O at 2.03, O at 2.05, O at 2.13, O at 2.17, O at 2.62 Å"}], "other_minima": [{"uncorrected_energy_over_this_in_hse06_ev": 0.55, "unpaired_electrons": 1}], "unpaired_electrons_tried_in_either_method": [1], "starts": {"HSE06": 2, "r²SCAN": 13}, "largest_force_ev_per_angstrom": 0.047, "relaxed_positions_of_atoms_that_moved_over_0.15_angstrom": {"O2": [0.94, 1.36, 7.4], "O14": [5.99, 5.44, 4.12], "O22": [10.26, 2.7, 4.51], "O25": [4.23, 1.22, 6.37], "O26": [2.63, 5.61, 0.39], "O31": [3.38, 3.03, 0.34], "O32": [5.85, 7.94, 3.5], "O36": [8.41, 5.88, 2.87], "O54": [1.51, 13.39, 4.16], "O61": [2.47, 10.78, 7.38], "O62": [4.43, 3.19, 3.83], "O65": [3.9, 6.03, 2.66], "O68": [7.44, 2.88, 3.26], "Zr84": [6.13, 3.51, 4.79], "Zr88": [3.75, 3.98, 2.1], "Zr103": [9.02, 4.14, 3.65], "Zr105": [2.27, 1.1, 5.9], "Cu109": [3.68, 1.4, 3.35]}}, {"charge": "−1", "unpaired_electrons": 0, "carriers": "on or beside the defect", "lowest_of_the_charges_tried_at_fermi_levels": "above 4.47 eV", "formation_energy_in_r2scan_ev": 5.97, "correction_included_in_hse06_ev": -0.12, "bonds_of_the_added_Cu": "O at 1.96, O at 2.11, Zr at 2.50, Zr at 2.60 Å", "unpaired_electrons_tried_in_either_method": [0], "starts": {"HSE06": 1, "r²SCAN": 14}, "largest_force_ev_per_angstrom": 0.026, "relaxed_positions_of_atoms_that_moved_over_0.15_angstrom": {"O4": [5.75, 4.6, 1.28], "O14": [6.01, 5.51, 4.15], "O25": [4.24, 1.2, 6.33], "O26": [2.65, 5.53, 0.39], "O29": [1.03, 0.15, 2.27], "O31": [3.94, 3.13, 0.17], "O32": [5.82, 7.97, 3.49], "O33": [5.34, 1.17, 9.72], "O36": [8.41, 5.89, 2.86], "O42": [7.06, 1.95, 5.98], "O47": [5.53, 4.11, 9.15], "O48": [3.22, 2.78, 8.57], "O59": [4.02, -0.54, 1.98], "O61": [2.46, 10.78, 7.4], "O62": [4.41, 3.28, 3.78], "O65": [3.9, 6.04, 2.65], "O68": [7.42, 2.88, 3.27], "Zr74": [5.06, 2.23, 7.82], "Zr84": [6.07, 3.53, 4.74], "Zr88": [3.77, 3.98, 2.05], "Zr98": [3.56, 4.54, 9.57], "Zr103": [9.0, 4.14, 3.64], "Zr105": [2.31, 1.1, 5.83], "Cu109": [2.28, 1.85, 2.29]}}]}